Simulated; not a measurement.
{"material": "amorphous Ge₁₄Ga₈Te₇₈", "nominal_atomic_percent": {"Ga": 8.0, "Ge": 14.0, "Te": 78.0}, "how_its_cells_were_made": "A learned potential (a NEP) cooled 6 melts of about 100 atoms (starting temperature 1200 K) at 0.7 K/ps, under 0.3 GPa, and another, PET-MAD, annealed them. VASP, in r²SCAN+rVV10 without spin, then relaxed each glass's atoms and volume at 0 K. The melts were cooled under a load, which was chosen to bring six trial glasses near their measured densities. So fast a quench leaves more disorder than a real glass has, and the composition may really crystallise or unmix.", "cells": 6, "density": {"method": "The volume that VASP's r²SCAN+rVV10 gave after the learned potential's quench.", "known_error": "It was about 4% under the measured density in 32 chalcogenide glasses and films.", "g_per_cm3": 5.45}, "thermal_conductivity": {"method": "Calculated by the harmonic theory of Allen and Feldman, in r²SCAN+rVV10 without spin, by our plane-wave PAW DFT code. That relaxed each cell's atoms again at its volume, to 0.003 eV/Å, and found its force constants by perturbation theory, at 420 eV and Γ. They were interpolated to 4×4×4 wavevectors, with the long-ranged forces of the Born charges. Those forces are left out in cells 1, 2, 4 and 5, where the filled and empty levels at that k-point, which may be a defect's, lie within 0.5 eV, and the levels there are smeared by 0.05 eV. A mode's diffusivity sums its couplings to the others by the heat flux, and we gave that sum's delta function a Gaussian's standard deviation of 0.27 to 0.28 meV, which is four spacings of the lower half of the modes. The modes have Bose–Einstein statistics, and the structure is frozen at every temperature. Anharmonicity, the long free paths of sound waves, any electrons' heat and a film's interfaces are left out.", "known_error": "It usually reads low, and it failed its check on changes. For about 35 chalcogenide glasses and films at room temperature, it gave a median of about 0.75 of the measured value, and 0.6 to 1.15 for eight in ten. Most bulk selenides read about 0.7, as did Ge₂Sb₂Te₅, the best-measured film, while one laboratory's films and two Te-rich glasses mostly read high. It followed the changes among bulk Ge–Ga–Se glasses, but among like tellurides it did worse than assuming none. Other temperatures are unchecked, and many such glasses soften or crystallise below 600 K.", "numerical_tests": "In tests on about ten chalcogenide cells, another k-point moved the value at 300 K by up to 4%, and the recommended 500 eV by about 1% at most. Leaving out the Born charges' forces lowered it by 2 to 6%. VASP's force constants, with our own sum, gave 7% more in one cell. Twice the atoms moved GeSe₂'s by −1 ± 3%.", "at_300_k_w_per_m_k": 0.128, "its_standard_error_over_the_cells": 0.002, "by_cell_at_300_k_w_per_m_k": {"1": 0.127, "2": 0.133, "3": 0.131, "4": 0.125, "5": 0.132, "6": 0.123}, "thermal_diffusivity_at_300_k_mm2_per_s": 0.112, "by_temperature_w_per_m_k": {"100 K": 0.122, "150 K": 0.126, "200 K": 0.127, "250 K": 0.128, "300 K": 0.128, "400 K": 0.129, "500 K": 0.129, "600 K": 0.129}}, "minimum_thermal_conductivity": {"method": "Cahill and Pohl's formula, for comparison, with the speeds of sound from Voigt's averages of VASP's r²SCAN+rVV10 elastic constants. For those a learned potential proposed how the ions follow a strain.", "known_error": "It reads high. For about 35 chalcogenides, the value at 300 K was a median 1.3 times the measured one, and 1.1 to 2.1 for eight in ten. Such cells' Young's moduli average about 14% under the measured ones, so the speeds are probably a little low.", "longitudinal_and_transverse_speeds_km_per_s": [2.23, 1.19], "at_300_k_w_per_m_k": 0.24, "at_high_temperature_w_per_m_k": 0.24}, "thermodynamics": {"method": "Our harmonic sums over the same r²SCAN+rVV10 modes of our DFT code, at constant volume.", "known_error": "They weren't checked against measurements. They leave out anharmonicity, expansion, the glass transition and the configurational entropy.", "heat_capacity_j_per_g_k": {"100 K": 0.175, "150 K": 0.195, "200 K": 0.204, "250 K": 0.208, "300 K": 0.21, "400 K": 0.213, "500 K": 0.214, "600 K": 0.215}, "vibrational_entropy_at_300_k_j_per_k_and_mole_of_atoms": 48.3, "zero_point_energy_mev_per_atom": 19.3}, "vibrations": {"method": "Our sums over the same harmonic r²SCAN+rVV10 modes and Allen–Feldman diffusivities of our DFT code, with the cells pooled. A participation ratio is 1 where all atoms share a mode's energy equally.", "known_error": "They weren't checked against measurements. In four cells of various glasses, VASP's wavenumbers agreed within about 5 cm⁻¹ (root mean square). So small a cell describes the lowest band poorly, and overstates a localised mode's participation ratio.", "columns": ["per cent of the modes", "their mean diffusivity in mm²/s", "per cent of the conductivity at 300 K", "their mean participation ratio at Γ", "per cent of the infrared intensity at Γ, by the Born charges of cells 3 and 6"], "by_wavenumber_per_cm": {"0 to 20": [3.6, 0.469, 15.5, 0.4, 1.8], "20 to 40": [12.2, 0.257, 28.7, 0.46, 6.0], "40 to 60": [15.9, 0.174, 25.3, 0.47, 9.5], "60 to 80": [16.5, 0.123, 18.4, 0.45, 12.3], "80 to 100": [9.6, 0.069, 6.0, 0.31, 8.5], "100 to 120": [5.1, 0.027, 1.3, 0.13, 9.0], "120 to 140": [7.1, 0.026, 1.6, 0.17, 7.7], "140 to 160": [6.9, 0.018, 1.1, 0.1, 8.4], "160 to 180": [6.7, 0.014, 0.8, 0.09, 7.4], "180 to 200": [5.0, 0.009, 0.4, 0.07, 9.3], "200 to 220": [5.1, 0.009, 0.4, 0.06, 9.7], "220 to 240": [5.1, 0.01, 0.4, 0.05, 9.0], "240 to 260": [1.2, 0.003, 0.0, 0.04, 1.4], "260 to 280": [0.1, 0.0, 0.0, 0.02, 0.0]}}, "run_times": ["r²SCAN+rVV10 relaxation, perturbation theory and Allen–Feldman sums in our DFT code, 4 runs (100 atoms): 4,263 to 5,217 s each on 16 vCPUs (AMD EPYC).", "r²SCAN+rVV10 relaxation, perturbation theory with a field and Allen–Feldman sums in our DFT code, 2 runs (100 atoms): 4,926 to 5,360 s each on 16 vCPUs (AMD EPYC)."]}